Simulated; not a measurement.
{"subject": "2H-MoTe₂ with Nb on 3.12% of the Mo sites (4.1×10²⁰ cm⁻³)", "series": ["Dopants on 3.12% of the Mo sites of 2H-MoTe₂ (4.1×10²⁰ cm⁻³)", "Nb on Mo in 2H-MoTe₂"], "host": {"name": "2H-MoTe₂", "space_group": "P6_3/mmc", "conventional_vectors_ang": {"a": [3.542, 0.0, 0.0], "b": [-1.771, 3.068, 0.0], "c": [0.0, 0.0, 14.181]}, "about": "Its lattice was relaxed beforehand in our DFT code, with r²SCAN+rVV10. It's the bulk layered crystal, and not a monolayer. Where the cell has several layers, only one holds a dopant.", "conduction_edge_at": "0.58 of the way from Γ to K", "valence_edge_at": "Γ"}, "cell": {"about": "One neutral dopant in a periodic cell with the undoped lattice, so the dopants form an ordered array, all of them substitutional, with no pairs, clusters or compensating defects. It doesn't show whether so much can be dissolved, or how much of it would be active in a real sample. In particular, one neutral dopant can't form a negative DX centre by taking another's electron.", "formula": "Mo31Te64Nb", "nearest_dopants_apart_ang": 14.2, "vectors_ang": [[7.084, -12.271, 0.0], [-7.084, -12.271, 0.0], [0.0, 0.0, -14.181]]}, "structure": {"method": "r²SCAN+rVV10 in VASP 6.6.1 (our patched build), on a k-mesh of 3×3×3, through Γ, with our own optimiser. PBEsol first relaxed 6 starts with no symmetry in a cell of 72 atoms: the dopant on its site, with its neighbours moved out or in, with a bond broken in either of two ways, and shaken. r²SCAN+rVV10 then relaxed the lowest few there, each with the symmetry that it nearly had, and the best once more with no symmetry and a bond stretched. The lowest, and up to three others that might be lower at this concentration, were then relaxed in this cell. A form with less symmetry is taken only if it's lower by about 0.03 eV. In r²SCAN+rVV10, a dopant whose valence differs from the replaced atom's began with a moment, and unless one is given lost it, or was lower without it. A hybrid's own relaxation, which wasn't run, might trap a carrier that this leaves free.", "site": "Mo site, beside 6 Te", "point_group": "-6m2", "keeps_the_site's_symmetry": true, "dopant's_move_ang": 0.0, "bonds_ang": ["Te 2.768", "Te 2.768", "Te 2.768", "Te 2.768", "Te 2.768", "Te 2.768"], "the_replaced_atom's_bonds_ang": ["Te 2.722", "Te 2.722", "Te 2.722", "Te 2.722", "Te 2.722", "Te 2.722"], "atoms_near_the_dopant_ang": ["Nb 0.000 0.000 0.000", "Te 0.000 2.084 1.821", "Te 0.000 2.084 -1.821", "Te -1.805 -1.042 1.821", "Te -1.805 -1.042 -1.821", "Te 1.805 -1.042 1.821", "Te 1.805 -1.042 -1.821", "Mo -1.792 -3.078 0.000", "Mo 1.770 3.091 0.000", "Mo 1.792 -3.078 0.000", "Mo 3.562 -0.013 0.000", "Mo -1.770 3.091 0.000", "Mo -3.562 -0.013 0.000"]}, "lattice_strain": {"method": "r²SCAN+rVV10 in VASP 6.6.1 (our patched build): the doped cell's stress, less the undoped cell's and corrected for the plane waves' cutoff and the forces left on its atoms, over the host's stiffness. This is the strain that would free the cell, to first order, averaged over the dopant's orientations. It includes the free carriers' own effect. The bands below are at the undoped lattice, and the gap's further change is the undoped host's under this strain, in r²SCAN+rVV10.", "known_error": "Against measured lattices, for 17 dopants in Si, Ge, diamond, GaAs, GaSb and two oxides, the median error in the strain over the dopants' density was 0.25 Å³, or 9%, with every sign right, which passed our check. In those oxides, Nb's in SrTiO₃ was 1% too large, and Sn's in In₂O₃ 37% too small. It has no layered host. ", "mean_linear_strain_percent": -0.008, "by_axis_percent": {"across c": 0.217, "along c": -0.458}, "linear_strain_over_the_dopants'_density_ang3": -0.2, "gap's_further_change_eV": -0.03}, "bands": {"method": "Each method is a self-consistent run in VASP 6.6.1 (our patched build) on the structure above, with a Gaussian smearing of 0.08 eV and no spin–orbit coupling. Our own script unfolds its orbitals by projecting them on the host's Bloch states. A doped cell's band edge is where most of the weight of the host's edge state has gone, so the dopant's own states may lie in the gap beyond it. Where the dopant splits degenerate states, an edge or valley is the mean of those that fold onto one k-point of the cell. Changes are from the same cell with no dopant, and an edge's own shift is against the mean potential at the cores of the host's atoms beyond the dopant's neighbours. A share on an atom is that of the weight within all the atoms' spheres. Carriers count as free where over half of their orbital (or 35%, if that gives a whole number of them) lies on the host's few states nearest the edge, or nearly all on its nearest dozen, and the edge itself holds some. Two filled orbitals that share one such state evenly count as one. The plane waves reach 330 eV, with the PAW files Mo_sv, Nb_sv and Te_GW. The undoped host's Fermi surface for that many carriers comes from fine k-meshes of its primitive cell, in the same method, at 0 K, and gives the rigid bands' values. The unfolded band's shift and slope at 2 pairs of k-points then give the values with the dopant, and those with the same carriers in a uniform background in its place. Those points lie away from the array's Bragg planes, on HSE06's surface for the nearest of 0.5, 1, 2 or 3 carriers in the cell. An ordered array also slows an orbital just by mixing in the host's states that it folds nearby, as a random alloy wouldn't. So the slope is divided by that which the same mixture of up to 14 of the nearest would have in the rigid bands. The Fermi level and the edges keep the array's repulsion between those states, except among nearly level ones, whose mean is taken. The optical mass is ne²/ε₀ωp², with ωp unscreened, so a measured plasma edge lies lower by about √ε∞. It has no enhancement by phonons. None of these functionals has the carriers' dynamical screening, which narrows a real doped crystal's gap, and only the hybrid has part of their exchange. The absorption edge is the lowest vertical transition that the carriers don't block, whether or not it's allowed, with no excitons or band tails. The band that holds no carriers is taken to shift as its edge does. The array folds host states near the valence edge onto each other, and the dopant's self-consistent potential mixes them. The scattering potential is the root-mean-square matrix element between those that first become nearly level, about 0.13 eV from the edge and 0.89 Å⁻¹ apart, times the cell's volume. Where a second band is nearly level at the same wavevector, the mean includes the element with it too, which may be zero by symmetry. In the Born approximation the rate of scattering between them goes as its square. It isn't a mobility, and says nothing of scattering between other states. It's left out where the dopant mixes them strongly with further levels.", "known_error": "The masses missed our check against measured plasma energies: for 10 pairs of host and dopant, HSE06's median error was 32%, and the meta-GGAs' 19 to 34%. In HSE06, Mo in In₂O₃ got no mass, and counts as a miss. P in Ge was within 1%, Sn in In₂O₃ about 10% too light, C in GaAs 45% too heavy, and Nb in SrTiO₃ 65% too light. Two labs' masses for Al in ZnO themselves differ by a factor of 1.8. The rise of the absorption edge, or of the Fermi level over the valence edge, missed our check: for 10 donors in oxides and GaN, HSE06's was always above the measured one, by a median of 0.24 eV, or 82%, and the meta-GGAs' by 0.23 to 0.29 eV. It had the right order in 39 of the 41 pairs of one lab's samples that differ by over 0.05 eV. The gap's narrowing by carriers missed our check: for Si in β-Ga₂O₃ and Zn in GaAs, HSE06 gave only about 12% of that inferred from measurements, and the meta-GGAs about 5%. In our tests on F in ZnO and Al in Si, a cutoff of 620 eV with finer grids moved the meta-GGAs' change of gap, Fermi level and mass by at most 1%. For Al in 54 atoms of Si, a finer k-mesh moved HSE06's by 3%, 1% and under 1%. The array's shape matters. For 147 dopants in two shapes of cell, scaled to one concentration, r²SCAN's change of gap differed by a median of 0.012 eV (28% of it), and for one in ten by over 0.04 eV, or more than its own size. Between two shapes of cell, for 120 donors and acceptors in r²SCAN, the dopant's effect on the Fermi level differed by a median of 0.006 eV (2% of its depth), and for one in ten by over 0.04 eV (9%). Its effect on the mass differed by under 4% of the mass for nine in ten. ", "r²SCAN, a meta-GGA": {"k_mesh": "4×4×4, shifted off Γ", "spin": "It was run without spin.", "outcome": "Each dopant gives 1 free hole to the host's valence band, or 4.1×10²⁰ cm⁻³.", "undoped_gap_eV": 0.878, "gap_change_eV": -0.018, "conduction_edge": {"shift_eV": 0.02, "weight_kept_percent": 99, "on_the_dopant_percent": 0.9}, "valence_edge": {"shift_eV": 0.037, "weight_kept_percent": 97, "on_the_dopant_percent": 2.7}, "next_valleys": [{"band": "conduction", "at": "K", "from_the_edge_when_undoped_eV": 0.139, "change_eV": 0.006}, {"band": "valence", "at": "K", "from_the_edge_when_undoped_eV": 0.071, "change_eV": -0.025}], "free_holes": {"with_the_dopant": {"fermi_level_below_the_valence_edge_eV": 0.095, "fermi_level_below_the_conduction_edge_eV": 0.955, "optical_mass_in_electron_masses": 1.33, "unscreened_plasma_energy_eV": 0.65}, "undoped_in_a_uniform_background": {"gap_change_eV": 0.004, "fermi_level_below_the_valence_edge_eV": 0.12, "optical_mass_in_electron_masses": 1.3, "unscreened_plasma_energy_eV": 0.656}, "undoped_with_rigid_bands": {"fermi_level_below_the_valence_edge_eV": 0.121, "optical_mass_in_electron_masses": 1.29, "optical_mass_by_axis": {"across c": 1.07}, "unscreened_plasma_energy_eV": 0.657, "states_at_the_fermi_level_per_eV_cm3": 7.3e+21}, "rigid_bands'_change_with_spin_orbit_coupling": {"fermi_level's_depth_eV": -0.017, "optical_mass_percent": -10}}, "band_at_the_fermi_surface": {"slope_over_the_undoped_band's": 0.98, "at_each_pair_of_k_points": [0.96, 0.99], "with_only_the_seven_nearest_put_down_to_the_array": 0.95, "with_the_array's_own_slowing": 0.79, "weight_kept_percent": 77, "on_the_dopant_percent": 5.1, "mostly_in_its_shell": "d", "on_the_replaced_atom_when_undoped_percent": 2.4}, "scattering_potential_for_holes_eV_ang3": 35.0}, "TASK, a meta-GGA made for band gaps": {"k_mesh": "4×4×4, shifted off Γ", "spin": "It was run without spin.", "outcome": "Each dopant gives 1 free hole to the host's valence band, or 4.1×10²⁰ cm⁻³.", "undoped_gap_eV": 1.085, "gap_change_eV": -0.024, "conduction_edge": {"shift_eV": 0.019, "weight_kept_percent": 98, "on_the_dopant_percent": 0.8}, "valence_edge": {"shift_eV": 0.043, "weight_kept_percent": 96, "on_the_dopant_percent": 3.0}, "next_valleys": [{"band": "conduction", "at": "K", "from_the_edge_when_undoped_eV": 0.027, "change_eV": 0.007}, {"band": "valence", "at": "K", "from_the_edge_when_undoped_eV": 0.038, "change_eV": -0.02}], "free_holes": {"with_the_dopant": {"fermi_level_below_the_valence_edge_eV": 0.087, "fermi_level_below_the_conduction_edge_eV": 1.148, "optical_mass_in_electron_masses": 1.1, "unscreened_plasma_energy_eV": 0.714}, "undoped_in_a_uniform_background": {"gap_change_eV": 0.002, "fermi_level_below_the_valence_edge_eV": 0.114, "absorption_edge's_rise_eV": 0.082, "optical_mass_in_electron_masses": 1.1, "unscreened_plasma_energy_eV": 0.714}, "undoped_with_rigid_bands": {"fermi_level_below_the_valence_edge_eV": 0.113, "absorption_edge's_rise_eV": 0.078, "optical_mass_in_electron_masses": 1.09, "optical_mass_by_axis": {"across c": 0.924, "along c": 1.71}, "unscreened_plasma_energy_eV": 0.716, "states_at_the_fermi_level_per_eV_cm3": 6.9e+21}}, "band_at_the_fermi_surface": {"slope_over_the_undoped_band's": 0.99, "at_each_pair_of_k_points": [0.98, 1.01], "with_only_the_seven_nearest_put_down_to_the_array": 0.96, "with_the_array's_own_slowing": 0.76, "weight_kept_percent": 75, "on_the_dopant_percent": 5.3, "mostly_in_its_shell": "d", "on_the_replaced_atom_when_undoped_percent": 2.4}, "scattering_potential_for_holes_eV_ang3": 40.0, "notes": ["It's given no absorption edge with the dopant, since the conduction band wasn't followed at that transition's k-point."]}, "LAK, a meta-GGA made for gaps and bonding": {"k_mesh": "4×4×4, shifted off Γ", "spin": "It was run without spin.", "outcome": "Each dopant gives 1 free hole to the host's valence band, or 4.1×10²⁰ cm⁻³.", "undoped_gap_eV": 0.942, "gap_change_eV": -0.02, "conduction_edge": {"shift_eV": 0.02, "weight_kept_percent": 99, "on_the_dopant_percent": 0.9}, "valence_edge": {"shift_eV": 0.04, "weight_kept_percent": 97, "on_the_dopant_percent": 2.7}, "next_valleys": [{"band": "conduction", "at": "K", "from_the_edge_when_undoped_eV": 0.171, "change_eV": 0.006}, {"band": "valence", "at": "K", "from_the_edge_when_undoped_eV": 0.025, "change_eV": -0.016}], "free_holes": {"with_the_dopant": {"fermi_level_below_the_valence_edge_eV": 0.082, "fermi_level_below_the_conduction_edge_eV": 1.003, "optical_mass_in_electron_masses": 1.14, "unscreened_plasma_energy_eV": 0.701}, "undoped_in_a_uniform_background": {"gap_change_eV": 0.0, "fermi_level_below_the_valence_edge_eV": 0.106, "optical_mass_in_electron_masses": 1.13, "unscreened_plasma_energy_eV": 0.703}, "undoped_with_rigid_bands": {"fermi_level_below_the_valence_edge_eV": 0.104, "optical_mass_in_electron_masses": 1.13, "optical_mass_by_axis": {"across c": 0.964, "along c": 1.71}, "unscreened_plasma_energy_eV": 0.704, "states_at_the_fermi_level_per_eV_cm3": 7.1e+21}}, "band_at_the_fermi_surface": {"slope_over_the_undoped_band's": 0.99, "at_each_pair_of_k_points": [0.97, 1.01], "with_only_the_seven_nearest_put_down_to_the_array": 0.96, "with_the_array's_own_slowing": 0.78, "weight_kept_percent": 78, "on_the_dopant_percent": 4.9, "mostly_in_its_shell": "d", "on_the_replaced_atom_when_undoped_percent": 2.4}, "scattering_potential_for_holes_eV_ang3": 34.0}, "no_result": {"HSE06": "It wasn't run in this cell."}}, "run_times": ["PBEsol relaxation of a doped cell in VASP, 7 runs (72 atoms): 645 to 2,196 s each on 16 vCPUs (AMD EPYC, Intel Xeon).", "r²SCAN+rVV10 relaxation of a doped cell in VASP, 3 runs (72 to 96 atoms): 1,227 to 5,200 s each on 32 vCPUs (AMD EPYC).", "r²SCAN bands of the doped cell in VASP (96 atoms): 2,043 s on 32 vCPUs (AMD EPYC).", "r²SCAN+rVV10 stress of the doped cell in VASP (96 atoms): 2,917 s on 32 vCPUs (Intel Xeon).", "r²SCAN+rVV10 stress of the undoped cell in VASP (96 atoms): 2,627 s on 32 vCPUs (Intel Xeon).", "r²SCAN bands of the undoped cell in VASP (96 atoms): 1,491 s on 32 vCPUs (AMD EPYC).", "r²SCAN bands of the undoped cell with carriers in a uniform background in VASP (96 atoms): 1,108 s on 32 vCPUs (AMD EPYC).", "TASK bands of the doped cell in VASP (96 atoms): 1,749 s on 32 vCPUs (AMD EPYC).", "TASK bands of the undoped cell in VASP (96 atoms): 1,842 s on 32 vCPUs (Intel Xeon).", "TASK bands of the undoped cell with carriers in a uniform background in VASP (96 atoms): 2,166 s on 32 vCPUs (AMD EPYC).", "LAK bands of the doped cell in VASP (96 atoms): 2,556 s on 32 vCPUs (AMD EPYC).", "LAK bands of the undoped cell in VASP (96 atoms): 1,823 s on 32 vCPUs (AMD EPYC).", "LAK bands of the undoped cell with carriers in a uniform background in VASP (96 atoms): 1,731 s on 32 vCPUs (AMD EPYC)."]}